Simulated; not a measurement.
{"step": "Rh(acac)(cod)* → Rh(cyclo[CH2CH2CHCHCH2CHCHCH])(acac)* + H*", "covered_by": "Si*, 16 in the cell, or 10.2 a nm²", "abbreviations": {"acac": "acetylacetonate, C5H7O2", "cod": "1,5-cyclooctadiene, C8H12"}, "face": "Rh(111)", "about": "Part of a network of reactions for the thermal atomic layer deposition of Rh on itself. The slab was cut from the crystal at rev-vdW-DF2's lattice (a = 3.811 Å), and is 6.6 Å thick, with its lowest 50% of atoms held. In rev-vdW-DF2's tests of this slab with Cl, CO and an adatom, a finer k-mesh than the energies' moved an energy of adsorption by up to 0.01 eV (0.6%), a wider cell (where the site was the same) by 0.04 eV (2.1%), and more held layers by 0.06 eV (3.0%), where the percentages are of those energies' mean size. The clean slab has no moment in rev-vdW-DF2, but r²SCAN+rVV10 has a magnetic state that is 3 meV an atom lower, which isn't used.", "method": "Plane-wave PAW DFT in our DFT code. rev-vdW-DF2 made the structures and vibrations, from starts that learned potentials proposed, and r²SCAN+rVV10, optB88-vdW and RPBE are single points on those structures. optB88-vdW is close kin to rev-vdW-DF2, so their agreement shows little. RPBE has no dispersion, so it binds large fragments too weakly, to the slab and to each other. A star marks what is adsorbed. Energies are electronic, with no zero-point energy unless they say so. PET-MAD ran with D3 dispersion. The slab is Rh100, with its lowest 50 atoms held, in a cell of 1.57 nm² by 27.5 Å, with a dipole correction. Its k-mesh is 2×2 shifted for structures and 3×3 for energies, which are extrapolated from a Gaussian smearing of 0.2 eV. Each energy had a search for lower electronic states. rev-vdW-DF2's also tested for a magnet, and the other methods have spin only where it found one. In a bond or a structure the slab's atoms are marked (s) and the layer's (l), and z is from the slab's highest atom under the layer alone. Atoms count as bonded within 1.22 times the sum of their covalent radii plus 0.1 Å, and hollows of different stacking aren't told apart. Wavenumbers are with the slab held still, so by the reduced mass the stretch of a bond to one of its atoms is too low, by up to about half where that atom is much the lighter. The layer is held still too, so the stretch of a heavy atom's bond to one of its light atoms can be several times too low. The layer serves as the surface. Its atoms stay near their places in the lowest arrangement found in which all touch the slab, and none of the slab's moves by over about 1.8 Å. Each energy is taken against that layer alone. Whatever the equation names is added to the whole layer. Whether such a layer would form, or last at a process's temperature, isn't tested here. Each reactant and product is at its lowest found, in a cell of its own with the whole layer.", "the_layer_alone_in_rev-vdW-DF2": {"copies_by_their_bonds": {"Si to 3 Rh": 16}, "contacts_of_bonding_length_between_copies": {"Si–Si": 19}}, "search": "The learned potential PET-MAD began 18 scans and 40 guesses with the bonds half made, and refined the lowest. Another search began from a low pose of Rh(acac)(cod)* that DFT had relaxed, and DFT also tried pulling that apart. DFT tried only the lowest few paths, and a lower one may exist. Moves between sites are taken to be faster than the step.", "known_errors": ["Against 15 barriers of small molecules on Ru, Rh, Ir and NiAl, derived from measurements (three are those of functionals that match molecular beams, one of them RPBE), the mean absolute error was 0.41 eV (46% of the mean size) in rev-vdW-DF2, 0.50 (55%) in r²SCAN+rVV10, 0.35 (39%) in optB88-vdW and 0.16 (18%) in RPBE. On average rev-vdW-DF2 put the 7 from the gas 0.56 eV (77%) too low, the 5 splittings on the surface 0.29 eV (31%) too low and the 3 recombinations 0.28 eV (22%) too high. In rev-vdW-DF2, 29 differences between them of over 0.2 eV (0.87 on average) were 58% off, and 86% had the right sign. So rev-vdW-DF2 missed our pass mark (0.2 eV and 25%, with differences under 50% off and 85% right in sign). RPBE met it. Trends between faces are barely tested. No measured case had a halogen, a precursor or a large ligand, or was on Mo or a silicide.", "In all 26 whole reactions that were checked against tabulated enthalpies (of metal halides, carbonyls and RuO₄), all four methods put the way from the gaseous precursor to the film too far uphill, by a mean 1.6 to 1.9 eV a molecule (47% to 57% of the mean size). Their spread doesn't show this error, and how it's shared among the steps is unknown.", "That check is of clean faces. Among spectators only two values were checked, water's binding among O on Ru and CO's barrier to burning among O on Rh (with 0.44 of a layer, against the measured 0.5), and the mean absolute error was 0.18 eV (20% of the mean size) in rev-vdW-DF2, 0.33 (37%) in r²SCAN+rVV10, 0.18 (21%) in optB88-vdW and 0.27 (30%) in RPBE. These are too few for a pass.", "A lower arrangement may exist. A fragment that is no step's reactant has seldom had such a start.", "Of 161 random states and tops on covered faces, a search twice as long from another seed found one lower by over 0.1 eV for 29 (18%), by 1.12 eV at most, and only a higher one for 25. It found one for 1 of the 2 that had none.", "In 14 random cases with no spin in the narrower cells, VASP's r²SCAN+rVV10 gave the saddles' heights over their two ends within 0.008 eV of this program's on average (1.0% of their mean size), and 0.04 eV at worst."], "outcome": "On the lowest proposed path DFT couldn't converge this step's saddle, so the barrier is only an estimate, which may be too high or too low. The top is no stationary point: DFT relaxed it with its reacting coordinates held where PET-MAD's path was highest, and with springs on any other bond within the adsorbate that was about to part. ", "top_above_the_reactants_eV": {"clean": {"rev-vdW-DF2": 0.74, "r²SCAN+rVV10": 0.71, "optB88-vdW": 0.89, "RPBE": 1.06}}, "top_above_the_free_molecule_eV": {"clean": {"rev-vdW-DF2": -1.95, "r²SCAN+rVV10": -2.67, "optB88-vdW": -1.85, "RPBE": 1.56}}, "in_rev-vdW-DF2": {"apart": {"Rh(acac)(cod)*": "Rh to 3 Si; O to 1 Si (×2); C to 1 Si"}, "at_the_top": {"bonds_to_the_slab_Å": {"Rh1–Si(l)": [2.32, 2.32], "O7–Si(l)": [1.72], "C10–Si(l)": [2.03], "O15–Si(l)": [1.73], "H21–Si(l)": [1.68]}, "own_bonds_Å": {"C2–C6": 1.49, "C6–O7": 1.37, "C6–C8": 1.35, "C8–C10": 1.49, "C10–C11": 1.52, "Rh1–O15": 2.27, "C10–O15": 1.46, "Rh1–C16": 2.19, "Rh1–C18": 2.44, "C16–C18": 1.42, "C18–C20": 1.44, "C20–C23": 1.51, "Rh1–C26": 2.17, "C23–C26": 1.53, "Rh1–C28": 2.2, "C26–C28": 1.42, "C28–C30": 1.51, "C16–C33": 1.53, "C30–C33": 1.54}, "bader_charge_e": -2.53, "bader_charges_e": {"Rh1": -0.08, "C2": 0.04, "C6": 0.48, "O7": -1.35, "C8": -0.05, "C10": -0.08, "C11": 0.03, "O15": -1.27, "C16": -0.1, "C18": -0.06, "C20": -0.05, "C23": 0.05, "C26": -0.09, "C28": -0.09, "C30": 0.06, "C33": 0.06}, "work_function_eV": {"the_layer_alone": 5.13, "with_it": 4.0}, "wavenumbers_cm-1": "1046i 52 59 68 79 99 113 122 147 156 166 175 184 187 225 247 252 263 278 281 307 312 342 354 379 392 410 450 453 489 535 562 581 646 670 690 697 735 743 769 770 812 815 835 845 879 889 919 930 935 945 960 976 1005 1011 1014 1018 1029 1055 1079 1120 1146 1147 1166 1181 1182 1190 1221 1272 1281 1283 1315 1327 1345 1353 1358 1382 1407 1411 1412 1422 1423 1427 1431 1449 1455 1609 2875 2899 2919 2924 2934 2946 2952 2972 2988 2989 2997 3013 3013 3021 3033 3037 3038 3088"}}, "notes": ["Rh(acac)(cod)* is bound differently on the clean face (Rh to 2 Rh; C to 1 Rh (×3); O to 1 Rh (×2)), so the two faces' values are of unlike states.", "The two faces' tops are bound in unlike ways, so their difference includes a change of path."], "doubts": ["Some of these results are doubtful; see the notes after them."], "notes_on_the_results": {"doubts": ["Rh(acac)(cod)* is 0.29 eV higher in rev-vdW-DF2 in the lowest pose found with no bond past the usual limit.", "In rev-vdW-DF2 2 of 4 starts of Rh(acac)(cod)* didn't stay as they were. The lowest of those became Rh(cod)* + acac*, 0.39 eV below the given state, which may be short-lived.", "The top moves an atom of the slab or the layer by 0.9 Å, so it doesn't simply lie on the face as that was cut.", "Another path has a saddle in rev-vdW-DF2, at +0.72 eV from this top."]}, "run_times": ["a search for a fragment's layers with the learned potential PET-MAD (133 atoms): 6,800 s on 16 vCPUs (Intel Xeon).", "anneals by molecular dynamics, and relaxations with a learned potential, and not DFT (116 atoms): 136 s on one shared H100.", "relaxations with a learned potential, and not DFT (116 atoms): 2 s on one shared H100.", "rev-vdW-DF2 relaxation of a slab in our DFT code, 5 runs (116 atoms): 105 to 165 s each on 16 vCPUs (AMD EPYC, Intel Xeon).", "rev-vdW-DF2 single point on a slab in our DFT code, with a search for lower electronic states, 3 runs (116 atoms): 72 to 1,750 s each on 16 vCPUs (AMD EPYC, Intel Xeon).", "a search for a fragment's poses with the learned potential PET-MAD (151 atoms): 4,285 s on 16 vCPUs (Intel Xeon).", "a search for a step's saddles with the learned potential PET-MAD, 2 runs (151 atoms): 2,788 to 3,822 s each on 16 vCPUs (AMD EPYC).", "rev-vdW-DF2 search for a saddle and its ends in our DFT code, with the learned potential PET-MAD choosing the steps, 3 runs (151 atoms): 2,455 to 22,203 s each on 16 vCPUs (AMD EPYC, Intel Xeon).", "r²SCAN+rVV10 single point on a slab in our DFT code, with a search for lower electronic states, 2 runs (116 to 151 atoms): 558 to 1,183 s each on 16 vCPUs (AMD EPYC, Intel Xeon).", "optB88-vdW single point on a slab in our DFT code, with a search for lower electronic states, 2 runs (116 to 151 atoms): 141 to 175 s each on 16 vCPUs (Intel Xeon).", "RPBE single point on a slab in our DFT code, with a search for lower electronic states, 2 runs (116 to 151 atoms): 157 to 378 s each on 16 vCPUs (Intel Xeon).", "a run of our DFT code that needed more memory (151 atoms): 703 s on 16 vCPUs (Intel Xeon).", "rev-vdW-DF2 single point on a slab in our DFT code, with a search for lower electronic states (151 atoms): 1,024 s on 32 vCPUs (Intel Xeon).", "rev-vdW-DF2 force constants of an adsorbate by finite differences in our DFT code, 6 runs (151 atoms): 1,540 to 4,814 s each on 16 vCPUs (AMD EPYC, Intel Xeon)."]}